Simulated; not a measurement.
{"formula": "PbCu2TeO6", "space_group": "P1", "property": "effective masses", "method": {"name": "r²SCAN without spin–orbit coupling or phonons, as the bare bands' conductivity masses, averaged over each edge's carriers at 300 K", "program": "The DFT code and BoltzTraP2 26.3.1", "known_error": "We have no test on magnets or on bands as narrow as its holes', whose masses depend strongly on the functional, and whose real carriers often hop as small polarons."}, "notes": ["A carrier's mass is the harmonic mean over directions.", "The distance to the next band is the least at one k-point, among the states within 0.1 eV of the edge.", "The moments are held in their order, which a real crystal may have lost at 300 K. Another order, even of nearly the same energy, can halve or double a heavy mass.", "Values are capped at 50 mₑ. A heavier mass is only rough, and the interpolation's noise can make it far too light.", "The remaining notes are on the crystal's structure and ground state.", "r²SCAN binds monovalent Cu in oxides too weakly against divalent Cu and the metal, by about 0.1 eV for each Cu atom in our test against measurement. So it makes Cu₂O unstable against CuO and Cu, though the real one is stable.", "r²SCAN can choose the wrong magnetic order, or give one to a crystal that really has none."], "caution": "Some of these results are doubtful; see the notes after them.", "structure": {"cell": {"a": 5.178, "b": 5.481, "c": 5.762, "alpha": 70.28, "beta": 66.34, "gamma": 64.92}, "sites": [["Pb", "1a", 0, 0, 0], ["Cu", "1a", 0.2705, 0.3884, 0.1228], ["Cu", "1a", 0.8504, 0.7276, 0.6139], ["Te", "1a", 0.5122, 0.4253, 0.5609], ["O", "1a", 0.1409, 0.3916, 0.847], ["O", "1a", 0.2474, 0.7562, 0.4171], ["O", "1a", 0.5179, 0.5893, 0.816], ["O", "1a", 0.5343, 0.234, 0.3262], ["O", "1a", 0.7116, 0.066, 0.7426], ["O", "1a", 0.8751, 0.5152, 0.3727]], "relaxed_in": "r²SCAN", "starting_structure": "a calculated one from the Alexandria database"}, "values": {"electron_mass_mₑ": 2.2, "electron_masses_by_direction_mₑ": {"at 5° from [10−1]": 0.88, "at 2° from [101]": 4.5, "normal to the ac plane": "over 50"}, "electron_density_of_states_mass_mₑ": 3.7, "effective_density_of_conduction_states_at_300_K_per_cm3": 1.8e+20, "distance_to_the_next_conduction_band_of_its_spin_eV": 0.48, "hole_mass_mₑ": 3.5, "hole_masses_by_direction_mₑ": {"at 17° from the normal to the bc plane": 1.8, "at 17° from the normal to the ac plane": 4.2, "at 17° from c": 16}, "hole_density_of_states_mass_mₑ": 4.6, "effective_density_of_valence_states_at_300_K_per_cm3": 2.4e+20, "distance_to_the_next_valence_band_of_its_spin_eV": 0.04}, "ground_state": {"method": "r²SCAN", "program": "dft", "energy_above_hull_meV_per_atom": 85, "magnetic_order": "antiferromagnetic"}, "notes_on_the_results": {"notes": ["Electrons: 0.88 mₑ at 5° from [10−1], 4.55 at 2° from [101] and 300 normal to the ac plane, with a harmonic mean of 2.21. Their density-of-states mass, with all bands and valleys, is 3.71 mₑ. At the edge's own wavevector, the next band of its spin lies 0.59 eV higher. Among the states within 0.1 eV of the edge, that vertical distance falls to about 0.48 eV.", "The gap of these bands, 0.82 eV, is well under HSE06's, 2.81, but HSE06 can overstate the gaps of such compounds, so either may be the nearer.", "The magnetic cell is twice as large as the crystal's primitive cell. That folds the bands, so the next band can be the same one, brought from another wavevector.", "The remaining notes are on the crystal's structure and ground state.", "Without a U, the gap in r²SCAN of a compound with moments on an open d shell can be several times too narrow."]}, "run_times": {"this_property": ["r²SCAN single point with band energies, 5 runs (20 atoms, 160 k-points, spin-polarised): from 34 s (bands at 114 k-points) to 94 s (bands at 320 k-points) on 16 vCPUs (AMD EPYC), summing to 5.7 min.", "BoltzTraP2, band interpolation and Boltzmann transport (20 atoms, 10 bands, 627 irreducible k-points): 11 s on 4 vCPUs (AMD EPYC).", "Together these used 92 vCPU-minutes."]}}